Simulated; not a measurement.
{"formula": "ScVO4", "space_group": "Cmcm", "property": "point defect", "of": {"defect": "Si on V's site"}, "method": {"name": "r²SCAN supercell at one k-point, searched from several starting structures in PBEsol, relaxed in VASP, given its energies by single points in our DFT code, corrected for its size, and set against HSE06's band edges", "program": "VASP 6.6.1 for the supercells' structures, with our DFT code for their energies, our DFT code for the band edges and the permittivity, and pydefect 0.10.1 for the correction", "known_error": "Twenty-four acceptors' levels were 0.26 eV from measured ones on average, and mostly too deep; formation energies were 0.5 eV off for Schottky and Frenkel pairs, nearly all in halides, and a like calculation of neutral oxygen vacancies was 0.8 eV off. All those tests but the oxygen vacancies' had VASP's energies for the supercells, and not our DFT code's. The cells weren't relaxed again in our DFT code, which would usually change the energies only slightly. A capture's relaxation and emission peak are more sensitive to that."}, "notes": ["Charges from +1 to −1 were calculated, in a supercell of 72 atoms whose images lie 9.5 Å apart. There, at one mean-value k-point, away from Γ, VASP relaxed eleven defect structures with PBEsol, and then, with r²SCAN, the best at each charge that the defect held. A relaxation stops, often at its first step in the second functional, once it is predicted to gain under 4 meV more in the first or 8 meV in the second, and that gain is counted. One that runs out of steps may have up to 50 meV left. The size correction (after Kumagai and Oba) uses a static permittivity of 12.6 to 14.8 by axis.", "Each charge's spin was chosen at a k-point that splits degenerate levels, and in PBEsol unless another came close there, so a higher one may be the true one. Only the nearest neighbours are listed, so longer bonds may be left out. In such a compound of V, HSE06's gap may be too wide as well as too narrow, and the levels' depths err with it. The edges' error also passes into the formation energies of charged states, and of those with a shallow or localised carrier.", "The remaining notes are on the crystal's structure and ground state.", "In our tests on thirteen oxides of pentavalent V, the gap in r²SCAN was from 13% narrower than the measured one to 30% wider, and more often wider."], "caution": "Some of these results are doubtful; see the notes after them.", "structure": {"cell": {"a": 5.682, "b": 8.43, "c": 6.518}, "sites": [["Sc", "4a", 0, 0, 0], ["V", "4c", 0, 0.3599, 0.25], ["O", "8f", 0, 0.2449, 0.0433], ["O", "8g", 0.24, 0.9752, 0.25]], "relaxed_in": "r²SCAN", "starting_structure": "a calculated one from the Open Quantum Materials Database"}, "values": {"host_band_gap_eV": 4.63, "stable_charges": [0, -1], "further_charges_may_be_stable": true, "transition_levels": [{"charges": "0/-1", "above_valence_band_eV": 1.39, "below_conduction_band_eV": 3.24}], "formation_energy_with_fermi_level_at_valence_band_top_eV": {"0": 2.33, "-1": 3.71}, "formation_energy_with_fermi_level_in_mid_gap_eV": 1.4, "growth_for_these_energies": {"favours_the_defect": "most", "chemical_potentials_from_elements_at_0_K_eV": {"Si": -6.86, "V": -6.14}, "in_equilibrium_with": ["O₂ gas at 1000 K and 1 bar", "solid Sc₂Si₂O₇ from the Materials Project"]}, "unpaired_electrons": {"0": 1, "-1": 0}, "capture_of_a_carrier": {"charge_before": 0, "captures": "electron", "zero_phonon_line_eV": 3.24, "relaxation_energy_eV": 1.48, "mean_phonon_energy_meV": 61, "huang_rhys_factor": 24.1, "classical_barrier_to_nonradiative_capture_eV": 0.53, "emission_peak_if_radiative_eV": 1.77, "emission_width_at_300_K_eV": 0.78}}, "ground_state": {"method": "r²SCAN", "program": "our DFT code", "energy_above_hull_meV_per_atom": 13, "magnetic_order": "none"}, "notes_on_the_results": {"notes": ["Aligned by the mean electrostatic potential, HSE06's valence-band top lies 0.66 eV below r²SCAN's, and its conduction-band bottom 0.56 eV above r²SCAN's, whose gap is 3.41 eV with the supercell's settings. Unless it is said below, a deep level stays put while those edges move, so its depth changes by that edge's shift.", "The formation energies and levels are from single points in our DFT code with r²SCAN, at the same k-point, on the structures that VASP relaxed: the perfect cell's and the defect's at charges of +1, 0 and −1. The elements' energies are our DFT code's too, as the chemical potentials are. The structures, the spins, the orbitals that decide which states count and the relaxation that follows a capture are VASP's. So are r²SCAN's own gap and band edges above, and the energy by which the perfect crystal traps a carrier, which therefore compares only roughly with the energies here.", "At a charge of −1, it has 4 O at 1.61 to 1.67 Å, where V had 4 O at 1.66 to 1.77 Å. At a charge of 0, with one unpaired electron and 92% of the atoms' spin on two O, it has 4 O at 1.63 Å, where V had 4 O at 1.66 to 1.77 Å. At a charge of +1, with two unpaired electrons and 68% of the atoms' spin on two O, it has 4 O at 1.60 to 1.67 Å, where V had 4 O at 1.66 to 1.77 Å.", "At a charge of 0 the defect can capture an electron from the conduction-band bottom, which frees 3.24 eV. The atoms then move, by 2.6 amu^½ Å in mass-weighted distance, and give 1.48 eV to phonons, so the emission peaks at 1.77 eV. Of that relaxation, 0.34 eV is the correction for the cell's size, mostly for the ions' polarisation beyond it. The motion and its forces are only those within the cell. By the forces that set off that motion, the phonons' mean energy is 61 meV, and so the Huang–Rhys factor is 24. That makes the band 0.71 eV wide at half its height in the cold, and 0.78 eV at 300 K. The two states' parabolas cross 0.53 eV up, which is the classical barrier to capture without light. Any error in HSE06's gap passes into these energies. Stiff modes rule the phonons' mean energy, so the Huang–Rhys factor is a lower bound. The electron is taken from its band's edge, though by this method it first traps itself in this crystal, by 0.39 eV, which would lower the zero-phonon line by as much. In our tests in GaN, this method's emission peaks were 0.15 to 0.9 eV too low.", "The spin isn't settled, since with no unpaired electrons the charge of +1 lies only about 0.09 eV higher than with two.", "At a charge of +1, but for the move of the valence-band top to HSE06's, holes are bound hardly more deeply than in the perfect crystal, if at all, and may lie on the host. So that charge isn't counted. Whether a charge more positive than 0 is stable isn't known, since that turns on an energy that this method can't give.", "These numbers aren't settled, and are only for information. With the Fermi level at the valence-band top, the formation energy came out at 1.58 eV at a charge of +1. Counted from the valence-band top, the runs put the level (+1/0) at 0.75 eV.", "O₂ is taken as no richer than at 1000 K and 1 bar, and all else is at 0 K. With the Fermi level less than 0.92 eV below the conduction-band bottom its energy is below zero, so it would form until it had pushed the Fermi level back.", "The remaining notes are on the crystal's structure and ground state.", "The crystal lies 13 meV per atom above another structure of this formula, a measured one (COD 4501809) in space group I4_1/amd."]}, "run_times": {"this_property": ["Our DFT code, r²SCAN single point (12 atoms, 60 k-points): 7 s on 4 vCPUs (AMD EPYC).", "Our DFT code, HSE06 single point with band energies (12 atoms, 45 k-points, bands at 5 k-points): 53 s on 16 vCPUs (AMD EPYC).", "Our DFT code, r²SCAN single point with band energies (12 atoms, 180 k-points, bands at 4 k-points): 8 s on 4 vCPUs (AMD EPYC).", "Our DFT code, r²SCAN DFPT Γ-point phonons, permittivity and Born charges with their ground state (12 atoms, 60 k-points, further k-points of its own for the field's response): 19 s on 16 vCPUs (AMD EPYC).", "pydefect, finite-size charge corrections, 13 runs: 2 to 4 s each on 4 vCPUs (AMD EPYC), summing to 35 s.", "Our DFT code, r²SCAN single point, 4 runs (72 atoms, 1 k-point): from 31 s to 1.8 min (spin-polarised, charged cell) on 4 vCPUs (Intel Xeon), summing to 4.8 min.", "Its runs, timed or not, include those on the perfect crystal, and any on an element, but not those behind its hull of competing phases."]}}